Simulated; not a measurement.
{"formula": "ZrAuAl", "space_group": "F-43m", "property": "elastic stiffness", "method": {"name": "r²SCAN, from the stresses under strains of about 1% with the atoms relaxed, at 0 K", "program": "dft", "known_error": "In our tests of r²SCAN on semiconductors and insulators without moments, the bulk modulus was typically 6% from the measured one (167 crystals), and the shear modulus 4%, mostly too high (57)."}, "notes": ["The constants are the independent ones, in Voigt's notation.", "The first three moduli are a polycrystal's, as Hill's means of Reuss's and Voigt's bounds, and they give the sound speeds and the Debye temperature. The hydrostatic bulk modulus is a single crystal's, in the limit of zero pressure. The minimum conductivity is Cahill's estimate of what vibrations alone would carry in the same solid fully disordered, at high temperature, and isn't the crystal's.", "An elastically stable crystal can still have unstable vibrations.", "The values leave out spin–orbit coupling.", "The remaining notes are on the crystal's structure and ground state.", "In an intermetallic compound, boride, carbide or silicide of a transition metal, the gap in r²SCAN can be too wide as well as too narrow.", "With spin–orbit coupling a gap in r²SCAN is usually too narrow, so it needn't be nearer the real one than the gap without."], "caution": "The crystal's structure or ground state is in some doubt; see the notes after the results.", "structure": {"cell": {"a": 6.292}, "sites": [["Zr", "4a", 0, 0, 0], ["Au", "4c", 0.25, 0.25, 0.25], ["Al", "4b", 0.5, 0.5, 0.5]], "relaxed_in": "r²SCAN", "starting_structure": "a calculated one from the Alexandria database"}, "values": {"bulk_modulus_GPa": 128, "shear_modulus_GPa": 60.1, "young_modulus_GPa": 156, "poisson_ratio": 0.3, "elastically_stable": true, "elastic_constants_GPa": {"C11": 193, "C12": 94.7, "C44": 68.6}, "density_g_per_cm3": 8.4, "hydrostatic_bulk_modulus_GPa": 128, "bulk_modulus_bounds_GPa": [128, 128], "shear_modulus_bounds_GPa": [59.3, 60.9], "universal_anisotropy_index": 0.13, "bulk_over_shear_modulus": 2.12, "young_moduli_along_x_y_z_GPa": [131, 131, 131], "linear_compressibilities_along_x_y_z_per_TPa": [2.61, 2.61, 2.61], "longitudinal_sound_speed_km_per_s": 4.97, "transverse_sound_speed_km_per_s": 2.67, "mean_sound_speed_km_per_s": 2.98, "debye_temperature_K": 323, "minimum_lattice_thermal_conductivity_W_per_m_K": 0.76}, "ground_state": {"method": "r²SCAN", "program": "dft", "energy_above_hull_meV_per_atom": 28, "magnetic_order": "none"}, "notes_on_the_results": {"notes": ["The remaining notes are on the crystal's structure and ground state.", "The crystal lies 28 meV per atom above another structure of this formula, one from Alexandria in space group Pnma."]}, "run_times": {"this_property": ["r²SCAN relaxation in a fixed cell for the elastic constants, 2 runs (3 atoms, 9×9×9 k-mesh): 20 s (3 steps) and 22 s (4 steps) on 4 vCPUs (Intel Xeon)."]}}